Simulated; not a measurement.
{"formula": "Ca(BH4)2", "space_group": "P4_2/m", "property": "dielectric response", "method": {"name": "r²SCAN perturbation theory, at 0 K", "program": "dft", "known_error": "In our tests against measurements, in r²SCAN, electronic permittivities of main-group and closed-shell compounds were typically 4% too high (65 crystals), and static ones under 20 were 4% off (85, mostly measured at room temperature)."}, "notes": ["The indices and the reflectance, at normal incidence, hold well below the gap and above the vibrations, and the polarisability is by Clausius and Mossotti's relation. A single permittivity is a mean over directions, and the single index and the reflectance follow from the mean electronic permittivity. The principal indices are listed lowest first, and the birefringence is their spread.", "Tensors have x along a and y in the plane of a and b, and a Born tensor is that of the atom at its site's listed position, with a row for each direction of the field. An element's sites are numbered in the structure's order.", "The listed frequencies are harmonic, at Γ and transverse, with each degenerate set given once. Stability away from Γ wasn't calculated.", "The remaining notes are on the crystal's structure and ground state.", "The gap in r²SCAN is typically 20 to 30% too narrow, by our tests."], "caution": "The crystal's structure or ground state is in some doubt; see the notes after the results.", "values": {"static_permittivity": 8.8, "electronic_permittivity": 2.78, "ionic_permittivity": 6.02, "refractive_index": 1.67, "principal_refractive_indices": [1.656, 1.656, 1.688], "birefringence": 0.032, "reflectance_below_the_gap": 0.062, "electronic_polarisability_Å3_per_formula_unit": 8.68, "static_permittivity_tensor": [[9.11, 0, 0], [0, 9.11, 0], [0, 0, 8.19]], "electronic_permittivity_tensor": [[2.74, 0, 0], [0, 2.74, 0], [0, 0, 2.85]], "born_charges_e": [{"site": "Ca", "mean": 2.36, "tensor": [[1.99, -0.24, 0], [-0.12, 2.58, 0], [0, 0, 2.51]]}, {"site": "B", "mean": 0.11, "tensor": [[0.11, 0.13, 0], [0.02, -0.01, 0], [0, 0, 0.24]]}, {"site": "H1", "mean": -0.32, "tensor": [[-0.58, 0.12, 0], [0.21, -0.2, 0], [0, 0, -0.18]]}, {"site": "H2", "mean": -0.31, "tensor": [[-0.2, 0.25, 0], [0.19, -0.45, 0], [0, 0, -0.3]]}, {"site": "H3", "mean": -0.33, "tensor": [[-0.23, -0.04, 0.09], [-0.03, -0.25, -0.15], [0.1, -0.17, -0.51]]}], "infrared_active_frequencies_cm-1": [106, 179, 196, 244, 279, 451, 470, 1065, 1113, 1206, 1266, 1318, 2375, 2380, 2440, 2465], "permittivity_that_each_adds": [2.99, 1.56, 0.55, 0.16, 0.56, 0.0, 0.07, 0.01, 0.02, 0.03, 0.0, 0.01, 0.0, 0.03, 0.03, 0.01], "other_optical_frequencies_cm-1": [93, 148, 179, 182, 220, 233, 234, 242, 331, 428, 441, 582, 594, 1071, 1073, 1122, 1133, 1206, 1220, 1276, 1281, 1302, 1310, 2374, 2380, 2395, 2405, 2462, 2464, 2484, 2489], "highest_polar_longitudinal_frequency_cm-1": 2477}, "structure": {"cell": {"a": 6.685, "c": 4.373}, "sites": [["Ca", "2c", 0, 0.5, 0], ["B", "4j", 0.2792, 0.1844, 0], ["H", "4j", 0.0981, 0.1734, 0], ["H", "4j", 0.3336, 0.0111, 0], ["H", "8k", 0.2733, 0.6599, 0.2742]], "relaxed_in": "r²SCAN", "starting_structure": "a calculated one from the Materials Project"}, "ground_state": {"method": "r²SCAN", "program": "dft", "energy_above_hull_meV_per_atom": 9, "magnetic_order": "none"}, "notes_on_the_results": {"notes": ["Of the 6.02 that the ions add to the mean permittivity, 2.99 comes from the vibration at 106 cm⁻¹ (kinetic energy 61% Ca, 24% B and 16% H), 1.56 from that at 179 cm⁻¹ (36% B, 36% Ca and 28% H) and 0.56 from that at 279 cm⁻¹ (62% B, 22% H and 16% Ca). The polar vibrations' mean frequency, weighted by what each adds and taken over inverse squares, is 133 cm⁻¹.", "The lowest optical vibration's kinetic energy is 78% Ca and 14% B, and the highest one's 91% H.", "The structure's symmetry forbids piezoelectricity.", "The remaining notes are on the crystal's structure and ground state.", "The crystal's relaxation began in space group P-4 with 22 atoms in the primitive cell, and ended within 0.03 Å of the higher symmetry of space group P4_2/m.", "The crystal lies 9 meV per atom above another structure of this formula, one from the Materials Project in space group Fddd."]}, "run_times": {"this_property": ["r²SCAN DFPT Γ-point phonons, permittivity and Born charges with their ground state (22 atoms, 48 k-points, further k-points of its own for the field's response): 28 s on 16 vCPUs (Intel Xeon)."]}}